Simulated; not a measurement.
{"formula": "YAl2", "space_group": "Fd-3m", "property": "surface energy and work function", "of": {"face": "(1 1 1)", "terminations": ["half a plane of Y, with Al at 0.57 Å beneath it as cut", "half a plane of Y, with 3 Al at 1.70 Å beneath it as cut"]}, "method": {"name": "r²SCAN on a slab", "program": "dft", "known_error": "In our r²SCAN tests, work functions were 0.2 eV too low on average and up to 0.7 (37 faces of 16 crystals), and five elements' mean surface energies within 21% of measurement; compounds' are untested."}, "notes": ["The surface stress is rough: in our test on one face of a metal, it went from 0.8 to 1.9 N/m with the mesh and the thickness.", "The cut leaves half of one plane on each side, and a face that ends in a whole plane can have very different values.", "The cut breaks 33.7 Y–Al (3.26 Å), 11.2 Al–Al (2.78 Å) and 7.5 Y–Y (3.40 Å) bonds per nm², for the two new faces together.", "The slab's two sides differ, so its energy and stress are their means, and any pair of numbers is in the order of the terminations.", "The slab is bare and stoichiometric. A learned potential (PET-OMat) chose its cut and starting positions, from which r²SCAN relaxed it, with its middle held. A reconstruction may have been missed, and no other thickness was tried."], "caution": "The crystal's structure or ground state is in some doubt; see the notes after the results.", "structure": {"origin_choice": 2, "cell": {"a": 7.855}, "sites": [["Y", "8a", 0.125, 0.125, 0.125], ["Al", "16d", 0.5, 0.5, 0.5]], "relaxed_in": "r²SCAN", "starting_structure": "a calculated one from the Materials Project", "slab": {"atoms": 36, "thickness_A": 13.6, "surface_cell": {"a": 5.55, "b": 9.62, "gamma": 90.0}}}, "values": {"mean_surface_energy_J_per_m2": 1.46, "work_function_eV": [3.5, 2.62], "mean_tensile_surface_stress_averaged_over_directions_N_per_m": 1.7, "outer_atoms_move_out_from_slab_middle_A": [{"Y": -0.11}, {"Y": -0.21}]}, "ground_state": {"method": "r²SCAN", "program": "dft", "energy_above_hull_meV_per_atom": 0, "magnetic_order": "none"}, "notes_on_the_results": {"notes": ["Another cut of this face gives 1.39 J/m², as the mean of its two sides.", "The remaining notes are on the crystal's structure and ground state.", "Learned potentials relaxed some other structures of this formula and put them higher, and DFT didn't calculate them, so one may still be lower."]}, "run_times": {"this_property": ["The learned potential PET-OMat, first guess at the structure, which DFT may not use (6 atoms): 8 s on 4 vCPUs (AMD EPYC).", "The learned potential PET-OMat, screening and relaxations of candidate slabs, 3 runs (at most 112 atoms): from 28 s (1 face) to 2.0 min (7 faces) on 16 vCPUs, summing to 3.1 min.", "r²SCAN relaxation in a fixed cell, 2 runs (cell with vacuum, 4 steps): 36 s (18 atoms, 49 k-points) and 73 s (48 atoms, 25 k-points) on 4 vCPUs.", "r²SCAN relaxation in a fixed cell, 5 runs (cell with vacuum): from 21 s (24 atoms, 49 k-points, 4 steps) to 42 s (30 atoms, 35 k-points, 4 steps) on 16 vCPUs (AMD EPYC), summing to 2.8 min.", "r²SCAN single point, 6 runs: from 19 s (6 atoms, 1,500 k-points) to 65 s (18 atoms, 100 k-points, cell with vacuum) on 4 vCPUs, summing to 3.8 min.", "r²SCAN single point (36 atoms, 60 k-points, cell with vacuum): 4 s on one H100 GPU.", "r²SCAN single point, 6 runs: from 27 s (30 atoms, 70 k-points, cell with vacuum) to 60 s (48 atoms, 50 k-points, cell with vacuum) on 16 vCPUs (AMD EPYC), summing to 3.9 min.", "Together these used 3.0 vCPU-hours and 4 s of an H100.", "These runs were for 7 cuts of its faces together."]}}